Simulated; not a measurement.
{"formula": "Hf3Ni8Cu", "space_group": "R3m", "property": "electric field gradients and quadrupole couplings", "method": {"name": "r²SCAN", "program": "our DFT code", "known_error": "In our tests on 74 crystals, 83 quadrupole couplings of various elements lay typically 10% from the measured ones, and within 25% four times in five, though small ones can be far off."}, "notes": ["The gradients are for atoms at rest. Vzz is the tensor's principal value of largest size. A coupling is the size of eQVzz/h, for the isotope's tabulated quadrupole moment Q (Stone, IAEA, INDC(NDS)-0833, 2021). A site's number counts its element's sites in the structure's order.", "Spin–orbit coupling is left out, which can move the gradients at and beside Hf. In our tests it moved some heavy elements' by next to nothing, and Bi's in Bi₂Se₃ by over half.", "The gradient at Ni1, Ni2, Ni3 and Ni4 is less sure than the known error says. In our repeats of gradients over 0.3 × 10²¹ V/m² that passed our other checks, our DFT code's and VASP's sizes differed by over a quarter at 17 of 48 sites of Ni and 12 of 44 of Ir, against 4% of all others."], "structure": {"cell": {"a": 4.769, "c": 23.49}, "sites": [["Hf", "3a", 0, 0, 0], ["Hf", "3a", 0, 0, 0.1283], ["Hf", "3a", 0, 0, 0.5179], ["Ni", "3a", 0, 0, 0.3191], ["Ni", "3a", 0, 0, 0.8194], ["Ni", "9b", 0.1664, 0.8336, 0.4031], ["Ni", "9b", 0.1685, 0.8315, 0.9027], ["Cu", "3a", 0, 0, 0.6372]], "relaxed_in": "r²SCAN", "starting_structure": "a guess, made by putting other elements into a known structure and scaling its cell"}, "values": {"sites": {"Hf1": {"Vzz_1e21_V_per_m2": -0.55, "asymmetry": 0.0, "isotope": "177Hf", "quadrupole_coupling_size_MHz": 45.2, "highest_NQR_line_MHz": 9.68}, "Hf2": {"Vzz_1e21_V_per_m2": -2.0, "asymmetry": 0.0, "isotope": "177Hf", "quadrupole_coupling_size_MHz": 163, "highest_NQR_line_MHz": 34.9}, "Hf3": {"Vzz_1e21_V_per_m2": 6.28, "asymmetry": 0.0, "isotope": "177Hf", "quadrupole_coupling_size_MHz": 512, "highest_NQR_line_MHz": 110}, "Ni1": {"Vzz_1e21_V_per_m2": -2.42, "asymmetry": 0.0, "isotope": "61Ni", "quadrupole_coupling_size_MHz": 9.48, "highest_NQR_line_MHz": 4.74}, "Ni2": {"Vzz_1e21_V_per_m2": -3.4, "asymmetry": 0.0, "isotope": "61Ni", "quadrupole_coupling_size_MHz": 13.3, "highest_NQR_line_MHz": 6.66}, "Ni3": {"Vzz_1e21_V_per_m2": -3.44, "asymmetry": 0.02, "isotope": "61Ni", "quadrupole_coupling_size_MHz": 13.5, "highest_NQR_line_MHz": 6.75}, "Ni4": {"Vzz_1e21_V_per_m2": -4.51, "asymmetry": 0.03, "isotope": "61Ni", "quadrupole_coupling_size_MHz": 17.6, "highest_NQR_line_MHz": 8.83}, "Cu": {"Vzz_1e21_V_per_m2": -0.04, "asymmetry": 0.0, "Vzz_axis": "along c (towards a neighbouring Hf)", "isotope": "63Cu", "quadrupole_coupling_size_MHz": 0.214, "highest_NQR_line_MHz": 0.107}}}, "ground_state": {"method": "r²SCAN", "program": "our DFT code", "energy_above_hull_meV_per_atom": 48, "magnetic_order": "none"}, "notes_on_the_results": {"notes": ["By Löwdin's projections, Cu's d orbitals hold 9.71 electrons, and dxy + dx²−y² − (dxz + dyz)/2 − dz² is 0.00, with z along the axis of Vzz. These counts move charge from anions to cations, so they compare only between sites with like neighbours, and to about 0.03 electron. A positive imbalance makes Vzz more positive, but uneven p orbitals, which aren't counted, often outweigh it.", "At Hf1, Hf2, Hf3, Ni1, Ni2, Ni3 and Ni4, a coarser mesh of k-points may change the gradient by up to a quarter, or by 0.04 × 10²¹ V/m² where it is small."]}, "run_times": {"this_property": ["Our DFT code, r²SCAN single point with electric field gradients (12 atoms, 1,323 k-points): 55 s on 16 vCPUs (Intel Xeon).", "Our DFT code, r²SCAN single point with electric field gradients (12 atoms, 784 k-points): 2.7 min on 4 vCPUs (Intel Xeon).", "Our DFT code, r²SCAN single point (12 atoms, 784 k-points): 3.5 min on 4 vCPUs (Intel Xeon).", "Together these used 39 vCPU-minutes."]}}